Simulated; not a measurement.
{"formula": "La6PtAg5", "space_group": "Cmmm", "property": "relaxed structure and formation energy", "method": {"name": "r²SCAN", "program": "dft", "known_error": "On alloys and other crystals with few anions or none in our tests, it missed measured formation enthalpies by 0.05 eV per atom and volumes by 1.5% on average. Its competing phases and elements may have used any of our builds. Put on one zero, their energies agreed within 0.13 meV per atom in nine of ten, but about one magnetic run in fifty ended in another state."}, "notes": ["A learned potential took the relaxation's first steps, and DFT finished it. No distortion of lower symmetry was looked for, except any that an order of spins or orbitals brings, so the crystal may be unstable against one.", "The values with spin–orbit coupling rest on a further run, with no atom moved. All the others leave it out.", "The hull is built from a list of measured and predicted phases of these elements, in the same method. Most of those were relaxed by a learned potential and then loosely by DFT, which in a few left the potential's cell as it was.", "In our tests the cohesive energies of 22 transition metals missed by 0.4 eV per atom on average, and a compound carries its elements' errors in proportion.", "The states at the Fermi level are averaged over about 0.1 eV.", "A label such as La1 counts that element's sites, in the structure's order.", "The formation energy is relative to double hcp La, fcc Pt and fcc Ag.", "Our list of phases has no other structure of this formula, so none was compared."], "values": {"formation_energy_eV_per_atom": -0.419, "energy_above_hull_meV_per_atom": 24, "cohesive_energy_eV_per_atom": 4.05, "band_gap_eV": 0.0, "states_at_fermi_level_per_eV_per_atom": 0.78, "unenhanced_sommerfeld_coefficient_mJ_per_K2_per_mol_of_atoms": 1.84, "density_g_per_cm3": 8.0, "volume_Å3_per_atom": 27.11, "magnetic_order": "none", "formation_energy_with_spin_orbit_eV_per_atom": -0.416, "band_gap_with_spin_orbit_eV": 0.0, "states_at_fermi_level_with_spin_orbit_per_eV_per_atom": 0.77, "dimensions_of_bonding": 3, "is_polar": false, "nearest_neighbours_Å": {"La–Pt": 3.15, "La–Ag": 3.19}, "neighbours": {"La1": "2 Pt at 3.20 Å, 6 Ag (2 at 3.34, 2 at 3.41 and 2 at 3.42 Å) and 6 La (1 at 3.56, 4 at 3.68 and 1 at 4.03 Å)", "La2": "1 Pt at 3.15 Å, 7 Ag at 3.19 to 3.37 Å and 6 La at 3.68 to 3.99 Å", "Pt": "8 La (4 at 3.15 and 4 at 3.20 Å) [cube]", "Ag1": "8 La (4 at 3.19 and 4 at 3.34 Å)", "Ag2": "8 La (2 at 3.19, 4 at 3.27 and 2 at 3.42 Å) and 2 Ag at 3.45 Å", "Ag3": "8 La (4 at 3.30, 2 at 3.37 and 2 at 3.41 Å) and 2 Ag at 3.68 Å"}, "shortest_distances_of_other_pairs_Å": {"Pt–Ag": 3.8}, "lowest_mixture_of_other_formulas": [{"formula": "LaAg", "space_group": "Pnma", "share_of_atoms": 0.667, "formation_energy_eV_per_atom": -0.268, "structure_is_by_analogy": true}, {"formula": "La2PtAg", "space_group": "P2_1/m", "share_of_atoms": 0.333, "formation_energy_eV_per_atom": -0.792, "structure_is_by_analogy": true}], "energy_above_that_mixture_meV_per_atom": 24}, "structure": {"cell": {"a": 5.321, "b": 16.096, "c": 7.598}, "sites": [["La", "4k", 0, 0, 0.2346], ["La", "8n", 0, 0.3423, 0.2446], ["Pt", "2b", 0.5, 0, 0], ["Ag", "2c", 0.5, 0, 0.5], ["Ag", "4i", 0, 0.1815, 0], ["Ag", "4j", 0, 0.171, 0.5]], "relaxed_in": "r²SCAN", "before_relaxation": {"source": "a calculated one from the Alexandria database", "space_group": "Cmmm", "cell": {"a": 5.348, "b": 16.126, "c": 7.589}, "sites": [["La", "4k", 0, 0, 0.2338], ["La", "8n", 0, 0.3429, 0.2436], ["Pt", "2b", 0.5, 0, 0], ["Ag", "2c", 0.5, 0, 0.5], ["Ag", "4i", 0, 0.1812, 0], ["Ag", "4j", 0, 0.1714, 0.5]]}}, "notes_on_the_results": {"notes": ["The relaxed crystal is itself among the listed phases, one from Alexandria.", "No lower state came from starting with parallel or opposed spins."]}, "run_times": {"relaxation_and_ground_state": ["The learned potential PET-MAD, first guess at the structure, which DFT may not use (12 atoms): 16 s on 4 vCPUs (AMD EPYC).", "r²SCAN single point, 13 runs: from 15 s (12 atoms, 160 k-points, light settings) to 1.9 min (12 atoms, 120 k-points, spin-polarised, light settings) on 4 vCPUs, summing to 12 min.", "r²SCAN relaxation (12 atoms, 144 k-points, 4 steps): 38 s on 4 vCPUs (Intel Xeon 6975P-C).", "r²SCAN single point with band energies (12 atoms, 144 k-points, bands at 134 k-points): 45 s on 4 vCPUs (Intel Xeon 6975P-C).", "r²SCAN single point with density of states (12 atoms, 72 k-points, 576-point k-mesh for the density of states): 55 s on 4 vCPUs (Intel Xeon Platinum 8259CL).", "r²SCAN+SOC single point with density of states (12 atoms, 72 k-points, 576-point k-mesh for the density of states): 52 s on 16 vCPUs (AMD EPYC).", "Together these used 70 vCPU-minutes."]}}